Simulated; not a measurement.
{"formula": "LiNbIrIn", "space_group": "F-43m", "property": "band gap under pressure", "method": {"name": "r²SCAN, from cells of slightly less and more volume with the shape and atoms relaxed, at 0 K", "program": "dft", "known_error": "In our tests of r²SCAN on nine mostly stiff crystals without moments, the gap's dE/d ln V was on average 1.0 eV from the measured one and its dE/dP 7 meV per GPa, though a soft crystal's error per GPa can be many times that."}, "notes": ["The slopes leave out spin–orbit coupling, which can change them.", "The remaining notes are on the crystal's structure and ground state.", "In an intermetallic compound, boride, carbide or silicide of a transition metal, the gap in r²SCAN can be too wide as well as too narrow."], "caution": "Some of these results are doubtful; see the notes after them.", "structure": {"cell": {"a": 6.331}, "sites": [["Li", "4a", 0, 0, 0], ["Nb", "4c", 0.25, 0.25, 0.25], ["Ir", "4b", 0.5, 0.5, 0.5], ["In", "4d", 0.75, 0.75, 0.75]], "relaxed_in": "r²SCAN", "starting_structure": "a calculated one from the Open Quantum Materials Database"}, "values": {"gap_slope_with_pressure_meV_per_GPa": 0.0, "gap_slope_with_log_volume_eV": -0.01, "least_direct_gap_slope_with_log_volume_eV": -0.93, "hydrostatic_bulk_modulus_GPa": 167}, "ground_state": {"method": "r²SCAN", "program": "dft", "energy_above_hull_meV_per_atom": 0, "band_gap_eV": 0.71, "band_gap_with_spin_orbit_eV": 0.69, "magnetic_order": "none"}, "notes_on_the_results": {"notes": ["With 2% less and more volume (steps of 0.02 in ln V), and the shape and atoms relaxed, the pressure changes by +3.49 and −3.19 GPa, which is a bulk modulus of 167 GPa.", "The r²SCAN gap changes by −1 meV when squeezed and by −1 meV when stretched, so dE/d ln V is −0.01 eV and dE/dP is 0.0 meV per GPa. The two sides differ, so that slope is rough.", "The least direct gap changes by +18 meV when squeezed and by −19 meV when stretched, so its dE/d ln V is −0.93 eV and its dE/dP is 5.6 meV per GPa.", "A slope of under 1 eV in the volume is within the method's error, so even its sign is unsure."]}, "run_times": {"this_property": ["r²SCAN relaxation in a fixed cell, 3 runs (4 atoms, 9×9×9 k-mesh, 1 step): 6 to 9 s each on 4 vCPUs (Intel Xeon), summing to 21 s.", "r²SCAN single point with band energies, 3 runs (4 atoms, 7×7×7 k-mesh, bands at 34 k-points): 7 s each on 4 vCPUs (Intel Xeon), summing to 21 s.", "Together these used 2.8 vCPU-minutes."]}}